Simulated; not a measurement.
{"formula": "Ba4UPu3O12", "space_group": "C2/m", "property": "band gap", "method": {"name": "HSE06, without phonons or spin–orbit coupling", "program": "dft", "known_error": "We have no test on such magnets, and in our tests on four magnetic dioxides of actinides HSE06 missed the measured gap by 0.3 eV on average."}, "notes": ["Whether the gap is direct is judged in the zone of the magnetic cell, which is twice as large as the crystal's primitive cell and folds its bands.", "HSE06 with spin–orbit coupling isn't set up here for magnets.", "Spin–orbit coupling, which is left out, splits a partly filled f shell, and may change this gap markedly.", "The remaining notes are on the crystal's structure and ground state.", "A partly filled 5f shell has several states in r²SCAN, and a calculation can end in one that is up to 0.1 eV per atom above the lowest, with another gap and another ranking of the magnetic orders. An order of the 5f electrons can distort a crystal far more here than it really does: in our tests it strained a cubic one by 3.5%.", "The ground state's moments on uranium and plutonium are the spins alone, without the orbital moments that spin–orbit coupling brings. The real moments on uranium and plutonium, and their order, may be quite different, or they may vanish.", "r²SCAN can give a metal moments that are too large, or that the real one lacks, and can choose the wrong order."], "caution": "Some of these results are doubtful; see the notes after them.", "values": {"band_gap_eV": 0.64, "gap_type": "direct", "least_direct_gap_eV": 0.64, "band_gap_with_spin_orbit_eV": null}, "structure": {"cell": {"a": 8.743, "b": 12.474, "c": 7.607, "beta": 124.57}, "sites": [["Ba", "2a", 0, 0, 0], ["Ba", "2b", 0, 0.5, 0], ["Ba", "4f", 0.25, 0.25, 0.5], ["U", "2c", 0, 0, 0.5], ["Pu", "2d", 0, 0.5, 0.5], ["Pu", "4e", 0.25, 0.25, 0], ["O", "4g", 0, 0.2144, 0], ["O", "4i", 0.2056, 0, 0.4294], ["O", "8j", 0.0855, 0.3729, 0.7485], ["O", "8j", 0.1544, 0.1223, 0.7382]], "relaxed_in": "r²SCAN", "starting_structure": "a calculated one from the Alexandria database"}, "ground_state": {"method": "r²SCAN", "program": "dft", "energy_above_hull_meV_per_atom": 14, "band_gap_eV": 0.0, "band_gap_with_spin_orbit_eV": 0.0, "magnetic_order": "antiferromagnetic", "kind_of_order_is_decided_in_this_method": false}, "notes_on_the_results": {"notes": ["HSE06's state is the lower of two that were found with the d or f orbitals filled differently, by 1 meV per atom.", "The structure was relaxed as a metal's, since r²SCAN leaves it no gap.", "The remaining notes are on the crystal's structure and ground state.", "The crystal's relaxation began in space group Im-3m with 20 atoms in the primitive cell, and didn't keep that symmetry.", "The magnetic order is undecided, since the states that were compared may fill their orbitals differently.", "Against the structure on which the magnetic orders were first compared, the lowest one's relaxation strains the crystal by up to 1.2% and shifts atoms by up to 0.44 Å.", "The ground state's Fermi level lies about 0.2 eV above a gap of about 0.6 eV, with 2 electrons between them for every 40 atoms. r²SCAN puts the filled 5f levels of uranium and plutonium too high and the empty ones too low, which can close a gap. Such salts are usually insulators, so the real crystal may well have a gap."]}, "run_times": {"this_property": ["HSE06 single point with band energies, 5 runs (40 atoms, 3×3×3 k-mesh, spin-polarised): from 42 min (bands at 5 k-points) to 5.3 h (bands at 15 k-points) on 32 vCPUs (Intel Xeon), summing to 16 h.", "PBEsol+U single point, 2 runs (40 atoms, 4 k-points, spin-polarised): 57 to 73 s each on 4 vCPUs (Intel Xeon).", "PBEsol+U search for the lowest filling of the orbitals (40 atoms, 4 k-points, spin-polarised, light settings): 12 min on 4 vCPUs (Intel Xeon).", "Together these used 498 vCPU-hours."]}}